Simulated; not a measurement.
{"formula": "Rb3SbS4", "space_group": "Pnma", "property": "band gap under pressure", "method": {"name": "r²SCAN+rVV10, from cells of slightly less and more volume with the shape and atoms relaxed, at 0 K", "program": "dft", "known_error": "In our tests of r²SCAN on nine mostly stiff crystals without moments, the gap's dE/d ln V was on average 1.0 eV from the measured one and its dE/dP 7 meV per GPa, though a soft crystal's error per GPa can be many times that."}, "notes": ["The slopes leave out spin–orbit coupling, which can change them.", "The remaining notes are on the crystal's structure and ground state.", "The gap in r²SCAN+rVV10 is typically 20 to 30% too narrow, by our tests."], "caution": "Some of these results are doubtful; see the notes after them.", "structure": {"cell": {"a": 9.541, "b": 11.051, "c": 9.721}, "sites": [["Rb", "4c", 0.1408, 0.25, 0.0845], ["Rb", "8d", 0.0547, 0.5428, 0.2969], ["Sb", "4c", 0.2206, 0.25, 0.5188], ["S", "4c", -0.0014, 0.25, 0.4138], ["S", "4c", 0.191, 0.25, 0.7576], ["S", "8d", 0.159, 0.5743, 0.9583]], "relaxed_in": "r²SCAN+rVV10", "starting_structure": "a measured one from the Crystallography Open Database"}, "values": {"gap_slope_with_pressure_meV_per_GPa": 47.0, "gap_slope_with_log_volume_eV": -0.85, "least_direct_gap_slope_with_log_volume_eV": -0.85, "hydrostatic_bulk_modulus_GPa": 18.1}, "ground_state": {"method": "r²SCAN+rVV10", "program": "dft", "energy_above_hull_meV_per_atom": 0, "band_gap_eV": 2.56, "band_gap_with_spin_orbit_eV": 2.56, "magnetic_order": "none"}, "notes_on_the_results": {"notes": ["With 2% less and more volume (steps of 0.02 in ln V), and the shape and atoms relaxed, the pressure changes by +0.38 and −0.34 GPa, which is a bulk modulus of 18.1 GPa. Each 1% of volume changes a by 0.27%, b by 0.34% and c by 0.39%.", "The r²SCAN+rVV10 gap changes by +17 meV when squeezed and by −17 meV when stretched, so dE/d ln V is −0.85 eV and dE/dP is 47.0 meV per GPa.", "The gap stays direct, so the least direct gap has nearly the same slope.", "A slope of under 1 eV in the volume is within the method's error, so even its sign is unsure.", "The remaining notes are on the crystal's structure and ground state.", "Only estimates put some other structures of this formula higher, so one may still be lower. They rest on stored DFT results in the DFT code's r²SCAN, shifted by a fit to the scale of the DFT code's r²SCAN+rVV10. Only the shift depends on structures that a learned potential relaxed."]}, "run_times": {"this_property": ["r²SCAN+rVV10 relaxation in a fixed cell, 8 runs (32 atoms, 36 k-points): from 26 s (3 steps) to 41 s (4 steps) on 16 vCPUs (AMD EPYC), summing to 4.1 min.", "r²SCAN+rVV10 single point with band energies, 3 runs (32 atoms, bands at 64 k-points): from 41 s to 46 s (both of those: 8 k-points) on 16 vCPUs (AMD EPYC), summing to 2.2 min.", "Together these used 1.7 vCPU-hours."]}}